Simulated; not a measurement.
{"formula": "Cd4ZnS5", "space_group": "R3m", "property": "shifts of the vibrations at Γ with pressure", "method": {"name": "harmonic modes at Γ, from force constants by perturbation theory in r²SCAN, in cells with 2% less and more volume, with the shape and atoms relaxed", "program": "The DFT code, with our own scripts for the modes and their slopes", "known_error": "In our tests on 14 insulators without moments, half of 62 measured slopes, all under 10 cm⁻¹ per GPa, were met within 0.4, and nine in ten within 1.1."}, "notes": ["A Grüneisen parameter is −d ln ν/d ln V, and a slope is that times the frequency over the bulk modulus, both at zero pressure and 0 K.", "Under 50 cm⁻¹ neither a Grüneisen parameter nor a slope counts as a value, since a small error in the forces can change them much.", "In our tests, two codes' Grüneisen parameters differed by up to 0.15 for lines above 170 cm⁻¹, and mostly by up to 0.4 for those from 90 to 150, and none under 90 was compared. For a line near 90 cm⁻¹ that pressure softens fast, they were −5.9 and −4.4.", "Polar modes are taken at their transverse frequencies.", "The remaining notes are on the crystal's structure and ground state.", "The gap in r²SCAN is typically 20 to 30% too narrow, by our tests."], "structure": {"cell": {"a": 4.078, "c": 50.371}, "sites": [["Cd", "3a", 0, 0, 0], ["Cd", "3a", 0, 0, 0.1963], ["Cd", "3a", 0, 0, 0.4019], ["Cd", "3a", 0, 0, 0.5981], ["Zn", "3a", 0, 0, 0.7988], ["S", "3a", 0, 0, 0.0503], ["S", "3a", 0, 0, 0.2465], ["S", "3a", 0, 0, 0.4524], ["S", "3a", 0, 0, 0.6484], ["S", "3a", 0, 0, 0.8449]], "relaxed_in": "r²SCAN", "starting_structure": "a calculated one from the Alexandria database"}, "values": {"highest_mode_slope_cm-1_per_GPa": 6.5, "highest_mode_gruneisen_parameter": 1.24, "least_gruneisen_parameter_of_modes_from_50_cm-1": -1.2, "modes": [{"frequency_cm-1": 30, "symmetry": "E", "allowed_in": "Raman and infrared", "gruneisen_parameter": null, "slope_cm-1_per_GPa": null, "kinetic_energy_and_motion": "Cd 68%, S 21%"}, {"frequency_cm-1": 31, "symmetry": "E", "allowed_in": "Raman and infrared", "gruneisen_parameter": null, "slope_cm-1_per_GPa": null, "kinetic_energy_and_motion": "Cd 80%, S 19%"}, {"frequency_cm-1": 39, "symmetry": "E", "allowed_in": "Raman and infrared", "gruneisen_parameter": null, "slope_cm-1_per_GPa": null, "kinetic_energy_and_motion": "Cd 81%, S 17%"}, {"frequency_cm-1": 54, "symmetry": "E", "allowed_in": "Raman and infrared", "gruneisen_parameter": -1.2, "slope_cm-1_per_GPa": -1.0, "kinetic_energy_and_motion": "Zn 51%, Cd 28%, S 21%"}, {"frequency_cm-1": 86, "symmetry": "A1", "allowed_in": "Raman and infrared", "gruneisen_parameter": 1.1, "slope_cm-1_per_GPa": 1.5, "kinetic_energy_and_motion": "Cd 84%, S 16%"}, {"frequency_cm-1": 92, "symmetry": "A1", "allowed_in": "Raman and infrared", "gruneisen_parameter": 1.1, "slope_cm-1_per_GPa": 1.7, "kinetic_energy_and_motion": "Cd 62%, Zn 19%, S 19%"}, {"frequency_cm-1": 136, "symmetry": "A1", "allowed_in": "Raman and infrared", "gruneisen_parameter": 1.0, "slope_cm-1_per_GPa": 2.3, "kinetic_energy_and_motion": "Cd 96%"}, {"frequency_cm-1": 151, "symmetry": "A1", "allowed_in": "Raman and infrared", "gruneisen_parameter": 0.9, "slope_cm-1_per_GPa": 2.1, "kinetic_energy_and_motion": "Zn 47%, Cd 43%"}, {"frequency_cm-1": 207, "symmetry": "E", "allowed_in": "Raman and infrared", "gruneisen_parameter": 2.78, "slope_cm-1_per_GPa": 9.2, "kinetic_energy_and_motion": "S 72%, Zn 26%; stretches Zn–S"}, {"frequency_cm-1": 238, "symmetry": "E", "allowed_in": "Raman and infrared", "gruneisen_parameter": 1.62, "slope_cm-1_per_GPa": 6.2, "kinetic_energy_and_motion": "S 79%, Cd 21%"}, {"frequency_cm-1": 243, "symmetry": "A1", "allowed_in": "Raman and infrared", "gruneisen_parameter": 1.84, "slope_cm-1_per_GPa": 7.1, "kinetic_energy_and_motion": "S 76%, Cd 17%"}, {"frequency_cm-1": 244, "symmetry": "E", "allowed_in": "Raman and infrared", "gruneisen_parameter": 1.61, "slope_cm-1_per_GPa": 6.3, "kinetic_energy_and_motion": "S 81%, Cd 19%"}, {"frequency_cm-1": 250, "symmetry": "E", "allowed_in": "Raman and infrared", "gruneisen_parameter": 1.62, "slope_cm-1_per_GPa": 6.5, "kinetic_energy_and_motion": "S 83%, Cd 17%"}, {"frequency_cm-1": 257, "symmetry": "E", "allowed_in": "Raman and infrared", "gruneisen_parameter": 1.56, "slope_cm-1_per_GPa": 6.4, "kinetic_energy_and_motion": "S 83%, Cd 17%"}, {"frequency_cm-1": 301, "symmetry": "A1", "allowed_in": "Raman and infrared", "gruneisen_parameter": 1.18, "slope_cm-1_per_GPa": 5.7, "kinetic_energy_and_motion": "S 88%"}, {"frequency_cm-1": 304, "symmetry": "A1", "allowed_in": "Raman and infrared", "gruneisen_parameter": 1.37, "slope_cm-1_per_GPa": 6.7, "kinetic_energy_and_motion": "S 93%"}, {"frequency_cm-1": 304, "symmetry": "A1", "allowed_in": "Raman and infrared", "gruneisen_parameter": 1.34, "slope_cm-1_per_GPa": 6.5, "kinetic_energy_and_motion": "S 88%"}, {"frequency_cm-1": 326, "symmetry": "A1", "allowed_in": "Raman and infrared", "gruneisen_parameter": 1.24, "slope_cm-1_per_GPa": 6.5, "kinetic_energy_and_motion": "S 83%; stretches Zn–S"}], "bulk_modulus_GPa": 63, "percent_change_of_axes_for_1_percent_of_volume": {"a": 0.36, "c": 0.28}}, "ground_state": {"method": "r²SCAN", "program": "dft", "energy_above_hull_meV_per_atom": 24, "magnetic_order": "none"}, "notes_on_the_results": {"notes": ["A separate calculation of its harmonic spectrum, by frozen waves, found no imaginary mode at its own wavevectors."]}, "run_times": {"this_property": ["r²SCAN relaxation in a fixed cell, 5 runs (10 atoms, 196 k-points): from 9 s (1 step) to 16 s (5 steps) on 16 vCPUs (AMD EPYC), summing to 58 s.", "r²SCAN DFPT Γ-point phonons with their ground state, 3 runs (10 atoms, 100 k-points): 27 to 35 s each on 16 vCPUs (AMD EPYC), summing to 91 s.", "Together these used 40 vCPU-minutes."]}}